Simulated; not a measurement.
{"formula": "KNaCaSn", "space_group": "F-43m", "property": "spin–orbit splittings at the band edges", "method": {"name": "r²SCAN with spin–orbit coupling", "program": "dft", "known_error": "In our tests on 11 semiconductors with no atom heavier than tellurium, r²SCAN's split-off energies were typically 5% under the measured ones (in Carrier and Wei, arXiv:cond-mat/0403409), while its gaps are usually too narrow, and its spin splittings have had only one test against measurement (Sakano et al., arXiv:1205.3005)."}, "notes": ["The bands, and so the gap, were made self-consistent with spin–orbit coupling, with no atom moved.", "Coordinates of k are in the reciprocal axes of the conventional cell."], "values": {"r²SCAN_gap_without_the_coupling_eV": 1.03, "r²SCAN_gap_with_the_coupling_eV": 0.93, "valence_top_at": "Γ", "conduction_bottom_at": "near k = (0.92, 0, 0)", "valence_split_off_energy_eV": 0.31, "valence_spin_splitting_meV": 0, "conduction_spin_splitting_meV": 0}, "structure": {"cell": {"a": 7.883}, "sites": [["K", "4a", 0, 0, 0], ["Na", "4c", 0.25, 0.25, 0.25], ["Ca", "4d", 0.75, 0.75, 0.75], ["Sn", "4b", 0.5, 0.5, 0.5]], "relaxed_in": "r²SCAN", "starting_structure": "a calculated one from the Alexandria database"}, "ground_state": {"method": "r²SCAN", "program": "dft", "energy_above_hull_meV_per_atom": 41, "magnetic_order": "none"}, "notes_on_the_results": {"notes": ["Without the coupling, the valence edge at Γ is a threefold level. With it, the edge there is fourfold, counting spins, and a twofold level lies 312 meV lower, which is the split-off energy.", "Without the coupling, the conduction edge isn't a threefold level that lies clear of the other bands, so it gets no split-off energy.", "Spins at the valence edge: the band's two branches lie within 1 meV of each other. At Γ the level is fourfold, or nearly, so no one linear coefficient describes it.", "Spins at the conduction edge: the band's two branches lie within 1 meV of each other. The edge lies 0.066 Å⁻¹ from X, where time reversal makes them meet, and 7.6 meV lower than the band there. That is more than the splitting, so the edge has been moved by something else, and no linear coefficient describes it. Close to X the band's branches part by 2αk, with α of 0.06 eV Å across [1 0 0] and next to nothing along it, which doesn't count as the edge's.", "The remaining notes are on the crystal's structure and ground state.", "At its size, the gap in r²SCAN is typically 20 to 40% too narrow, by our tests, and can be under half the real one."]}, "run_times": {"this_property": ["r²SCAN+SOC single point with band energies (4 atoms, 4×4×4 k-mesh, with a search for the band edges over many further k-points): 6 s on 16 vCPUs (Intel Xeon)."]}}